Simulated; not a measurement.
{"material": "amorphous Ta₆₅La₃₅ oxide", "nominal_atomic_percent": {"La": 11.11, "O": 68.25, "Ta": 20.63}, "how_its_cells_were_made": "The learned potential PET-MAD-S 1.6 cooled 6 melts of about 101 atoms (starting temperature 4000 to 4500 K) at 88 to 99 K/ps, with its pressure corrected to DFT's, to 45% of their starting temperature, and then to 300 K in a few ps. VASP, in r²SCAN+rVV10 without spin, then relaxed each glass's atoms and volume at 0 K. Springs kept the hot anions from pairing. So fast a quench leaves more disorder than a real glass has, and the composition may really crystallise or unmix.", "cell": "Number 2 of 6. One cell's values scatter about the glass's.", "atoms_in_the_cell": {"La": 11, "O": 69, "Ta": 21}, "structure": {"method": "A learned potential's quench, last relaxed in r²SCAN+rVV10 by our DFT code.", "cubic_cell_side_angstrom": 11.511, "positions_angstrom": {"La": [[3.9, 3.4, 2.62], [3.65, 5.91, 6.74], [9.42, 3.84, 9.53], [0.15, 9.35, 8.22], [9.44, 7.83, 2.49], [3.81, 8.16, 9.81], [8.95, 1.16, 6.83], [3.23, 3.0, 10.25], [2.59, 10.0, 4.88], [5.28, 11.08, 1.69], [0.59, 4.58, 1.32]], "O": [[8.31, 3.9, 7.35], [9.71, 10.32, 2.83], [5.7, 9.73, 8.97], [8.5, 2.72, 4.67], [0.11, 9.29, 4.78], [9.47, 11.37, 0.09], [3.12, 5.28, 9.25], [1.46, 0.08, 3.32], [3.75, 1.48, 1.05], [7.7, 5.25, 4.75], [5.81, 4.61, 1.86], [5.48, 4.53, 6.89], [4.85, 7.08, 2.27], [0.53, 5.7, 10.8], [1.11, 3.54, 9.25], [1.72, 4.6, 6.9], [5.14, 8.97, 0.22], [2.37, 1.76, 7.96], [10.48, 2.41, 10.95], [1.7, 2.38, 2.55], [1.46, 1.48, 11.23], [8.86, 6.08, 9.04], [10.06, 5.22, 5.55], [7.79, 6.95, 6.94], [6.89, 9.22, 2.47], [6.03, 3.61, 4.19], [7.72, 1.18, 2.35], [10.9, 1.29, 1.97], [0.65, 10.83, 0.58], [2.33, 8.53, 2.79], [8.65, 8.8, 4.59], [9.81, 10.48, 6.73], [5.12, 7.33, 7.97], [7.41, 6.52, 2.33], [10.59, 8.24, 10.12], [10.49, 7.74, 6.95], [9.11, 5.8, 0.12], [2.61, 10.06, 9.18], [3.03, 7.6, 5.13], [4.09, 10.88, 6.6], [1.21, 2.12, 5.52], [8.44, 4.04, 2.25], [7.38, 11.31, 4.6], [11.44, 8.19, 1.51], [6.61, 1.94, 6.1], [7.59, 0.76, 8.65], [10.7, 2.49, 7.58], [6.12, 7.41, 4.55], [11.01, 5.28, 8.15], [2.76, 4.04, 0.63], [4.89, 9.94, 4.0], [11.18, 0.04, 9.23], [2.09, 5.62, 2.83], [1.5, 10.84, 6.87], [5.16, 1.3, 3.4], [6.39, 0.09, 11.25], [4.32, 5.43, 4.23], [7.95, 8.52, 9.21], [1.7, 7.34, 8.4], [7.48, 3.61, 10.96], [10.43, 0.56, 4.64], [6.44, 6.38, 11.38], [2.18, 8.08, 11.4], [10.36, 5.71, 2.86], [11.01, 3.29, 3.63], [6.65, 9.5, 6.39], [2.98, 10.57, 1.43], [4.47, 0.86, 9.17], [8.17, 8.33, 0.43]], "Ta": [[3.0, 11.4, 7.92], [1.21, 5.62, 9.1], [0.99, 2.94, 7.39], [7.5, 4.85, 0.77], [3.24, 6.94, 3.36], [9.01, 7.45, 10.39], [10.03, 10.09, 4.92], [9.5, 4.39, 3.89], [6.73, 8.27, 7.77], [1.45, 9.11, 1.16], [6.33, 7.85, 1.07], [6.18, 5.61, 3.59], [6.86, 1.56, 4.12], [0.39, 1.6, 3.95], [6.94, 3.84, 6.08], [9.33, 0.32, 1.87], [11.15, 0.69, 10.9], [6.12, 11.5, 9.47], [9.61, 6.2, 7.11], [6.56, 9.25, 4.46], [2.05, 0.74, 1.41]]}}, "density": {"method": "The volume that VASP's r²SCAN+rVV10 gave after the learned potential's quench.", "known_error": "It was 4% from the measured density (root mean square) in 45 oxide glasses and dense films.", "g_per_cm3": 7.0}, "thermal_conductivity": {"method": "Calculated by the harmonic theory of Allen and Feldman, in r²SCAN+rVV10 without spin, by our plane-wave PAW DFT code. That relaxed the cell's atoms again at its volume, to 0.003 eV/Å, and found its force constants by perturbation theory, at 500 eV and Γ. They were interpolated to 4×4×4 wavevectors, with the long-ranged forces of the Born charges. A mode's diffusivity sums its couplings to the others by the heat flux, and we gave that sum's delta function a Gaussian's standard deviation of 0.97 meV, which is four spacings of the lower half of the modes. The modes have Bose–Einstein statistics, and the structure is frozen at every temperature. Anharmonicity, the long free paths of sound waves, any electrons' heat and a film's interfaces are left out.", "known_error": "It usually reads low, and it failed its check on films. For about 55 bulk oxide glasses at room temperature, it gave a median 0.8 of the measured value, and 0.65 to 1.1 for eight in ten. About a quarter of those were measured as diffusivities, which we multiplied by our own heat capacities. For 19 oxide and nitride films the median was 0.8 too, but that range was 0.5 to 1.6, and it predicted the changes between one laboratory's films no better than assuming none. In–Zn and In–Ga–Zn oxides read 0.45 to 0.75, and no oxide of Hf or Zr could be checked. Other temperatures are nearly unchecked, and the cold values can be much lower still, as Si₃N₄'s was at 100 K.", "at_300_k_w_per_m_k": 0.576, "along_x_y_and_z_at_300_k_w_per_m_k": [0.547, 0.621, 0.561], "by_temperature_w_per_m_k": {"100 K": 0.328, "150 K": 0.422, "200 K": 0.49, "250 K": 0.539, "300 K": 0.576, "400 K": 0.625, "500 K": 0.653, "600 K": 0.67}}, "dielectric_response": {"method": "Perturbation theory in r²SCAN+rVV10 by our DFT code, on a shifted 2×2×2 mesh, with the ions' part from the harmonic modes at Γ. One soft mode can dominate that part in a cell.", "known_error": "These weren't themselves checked against measurements. In 356 oxide cells both constants were a median 2% above those of a method in VASP, whose static constant erred by about 25% against measured oxides. That one was 1.6 to 1.8 times too high for five of nine films with much La or Zr, and only 0.4 to 0.6 of the four highest measured constants, those of Nb₂O₅, SrTa₂O₆, LaLuO₃ and a bismuth borate.", "electronic_dielectric_constant": 3.95, "static_dielectric_constant": 17.9, "mean_born_charges_e": {"La": 4.43, "O": -2.35, "Ta": 5.41}}, "run_times": ["r²SCAN+rVV10 relaxation, perturbation theory with a field and Allen–Feldman sums in our DFT code (101 atoms): 738 s on 16 vCPUs (AMD EPYC)."]}